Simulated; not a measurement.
{"formula": "MgMo2Si2", "space_group": "P4/mbm", "property": "optical response and colour of a metal", "method": {"name": "r²SCAN", "program": "dft", "known_error": "In our tests on 21 metals, its reflectance near 633 nm missed the measured one by 4 percentage points in the median, but by 19 to 28 in copper, TiN and AuAl₂, and in an earlier test by 38 in VN."}, "notes": ["The spectrum is that of independent particles, without local fields or spin–orbit coupling. The free electrons' damping isn't calculated, but taken as 0.1 eV. The transitions between bands are smeared by 0.1 eV, and their lifetimes, which would smooth peaks and dips, are left out.", "A reflectance is a flat surface's at normal incidence, and the colour is that of its mirror reflection in daylight. They and ε are means over polarisations. The film is free-standing and has that mean ε, and the sunlight is AM1.5G. The sphere is far smaller than the wavelength, and a value for a range is a mean over photon energy.", "The lowest plasmon is taken as the first energy at which ε₁ rises through zero with an ε₂ under 2, or under 5 if that zero is sharp. The strongest peak of energy loss can lie far higher. Over 8 eV ε₁ often grazes zero, so the plasmon can be many eV wide, and another zero could have counted. Its energy hasn't been tested against measurement."], "caution": "The crystal's structure or ground state is in some doubt; see the notes after the results.", "structure": {"cell": {"a": 6.605, "c": 3.324}, "sites": [["Mg", "2a", 0, 0, 0], ["Mo", "4h", 0.1668, 0.6668, 0.5], ["Si", "4g", 0.3716, 0.8716, 0]], "relaxed_in": "r²SCAN", "starting_structure": "a calculated one from the Alexandria database"}, "values": {"unscreened_plasma_energy_of_free_electrons_eV": 1.61, "least_unscreened_plasma_energy_over_polarisations_eV": 1.17, "polarisation_of_plasmon_and_onset": "along c", "lowest_plasmon_eV": 20.72, "interband_onset_eV": null, "reflectance_percent": {"450 nm": 45, "550 nm": 48, "633 nm": 52, "650 nm": 52}, "permittivity_at_633_nm": {"ε1": 19, "ε2": 28}, "interband_ε2": {"0.5 eV": 5.5, "0.75 eV": 5.2, "1 eV": 11, "1.25 eV": 8.6, "1.5 eV": 8.9, "2 eV": 28, "3 eV": 16, "5 eV": 12}, "colour_CIELAB": {"L*": 76, "a*": 1, "b*": 4, "C*": 4}, "sunlight_absorbed_by_an_opaque_piece_percent": 52, "daylight_through_a_10_nm_film_percent": 20, "width_of_hyperbolic_range_eV": 0.0, "absorption_of_a_small_sphere_in_water_um2_per_um3": {"400 to 700 nm": 9.0, "700 to 1350 nm": 1.9}, "mean_interband_ε2_from_800_to_2500_nm": 8.0}, "ground_state": {"method": "r²SCAN", "program": "dft", "energy_above_hull_meV_per_atom": 3, "magnetic_order": "none"}, "notes_on_the_results": {"notes": ["The free electrons' plasma energy is 1.61 eV (1.2 across c and 2.2 along c). The plasmon is given for light polarised along c, where the crystal conducts best. That polarisation's ε₁ first rises through zero at 0.46 eV, but with an ε₂ of 12 that is too damped to count as a plasmon. The lowest zero that is sharp, or has little loss, is the plasmon at 20.72 eV.", "Up to 8 eV, the mean ε₂ of the transitions between bands has local peaks of 12 at 1.0 eV, 28 at 2.0 eV, 18 at 4.0 eV and 14 at 6.1 eV. For light polarised along c, the ε₂ of the transitions between bands is already over 1 at 0.3 eV, the lowest energy that is looked at, so no onset is given. A clear window, in which it stays under 1 just above the plasmon, is looked for only where the plasmon lies under 5 eV.", "At 633 nm, by axis, ε is 23 + 36i across c and 10 + 12i along c. Depending on the polarisation, it reflects 58% across c and 40% along c, a contrast of 19 points by the unrounded values.", "The absorption of a small sphere of it in water has no strong, clear peak between 0.5 and 5 eV, but rises to 34 μm² per μm³ by 5 eV. The sphere's plasmon needs ε₁ near −3.5 and a small ε₂.", "From 6.83 eV to 7.48 eV, ε₁ is negative for one polarisation and positive for another, and that is the widest of several such stretches. But to count as hyperbolic it has to be larger in size than ε₂ in both, and no such range is 0.05 eV wide. Within that stretch it comes nearest at 7.12 eV, where ε is 1.3 + 10i across c and −6.9 + 14i along c.", "The remaining notes are on the crystal's structure and ground state.", "The ground state's bands, in r²SCAN, touch or overlap only slightly, and that functional can close a real gap."]}, "run_times": {"this_property": ["r²SCAN single point with independent-particle optics (10 atoms, 400 k-points, 200-point k-mesh for the optics, 111 bands, k·p interpolation between the k-points): 43 s on 4 vCPUs (AMD EPYC)."]}}